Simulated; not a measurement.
{"formula": "C24H34N4NiS4", "space_group": "P-1", "property": "spin–orbit splittings at the band edges", "method": {"name": "r²SCAN with spin–orbit coupling", "program": "dft", "known_error": "In our tests on 11 semiconductors with no atom heavier than tellurium, r²SCAN's split-off energies were typically 5% under the measured ones (in Carrier and Wei, arXiv:cond-mat/0403409), while its gaps are usually too narrow, and its spin splittings have had only one test against measurement (Sakano et al., arXiv:1205.3005)."}, "notes": ["The bands, and so the gap, were made self-consistent with spin–orbit coupling, with no atom moved.", "The crystal has an inversion, which with time reversal keeps every level twofold, so no band's spins are split.", "Coordinates of k are in the reciprocal axes of the conventional cell."], "caution": "The crystal's structure or ground state is in some doubt; see the notes after the results.", "values": {"r²SCAN_gap_without_the_coupling_eV": 1.84, "r²SCAN_gap_with_the_coupling_eV": 1.82, "valence_top_at": "near k = (0.5, 0.5, 0.33)", "conduction_bottom_at": "near k = (0, 0, 0.33)", "valence_split_off_energy_eV": 0.17, "valence_spin_splitting_meV": 0, "valence_spin_splitting_coefficient_α_eV_Å": 0, "conduction_spin_splitting_meV": 0, "conduction_spin_splitting_coefficient_α_eV_Å": 0}, "structure": {"cell": {"a": 6.554, "b": 10.244, "c": 10.429, "alpha": 77.07, "beta": 73.59, "gamma": 78.03}, "sites": [["N", "2i", 0.3394, 0.0861, 0.2259], ["N", "2i", 0.4619, 0.7855, 0.489], ["H", "2i", -0.0138, 0.5572, 0.2385], ["H", "2i", 0.092, 0.3127, 0.2292], ["H", "2i", 0.1236, 0.8175, 0.5601], ["H", "2i", 0.1617, -0.0034, 0.4118], ["H", "2i", 0.2081, 0.2921, 0.5554], ["H", "2i", 0.2257, 0.6838, 0.4643], ["H", "2i", 0.2653, 0.7033, 0.1905], ["H", "2i", 0.2577, 0.6624, 0.6319], ["H", "2i", 0.2432, 0.6407, 0.8783], ["H", "2i", 0.3736, 0.3982, 0.4286], ["H", "2i", 0.369, 0.3853, 0.6023], ["H", "2i", 0.3573, 0.1052, 0.6814], ["H", "2i", 0.3631, 0.8683, 0.7845], ["H", "2i", 0.378, 0.0727, 0.4196], ["H", "2i", 0.3482, 0.3961, 0.8688], ["H", "2i", 0.4427, 0.8254, 0.284], ["H", "2i", 0.4303, 0.8375, 0.9412], ["Ni", "1a", 0, 0, 0], ["C", "2i", 0.1553, 0.5139, 0.2141], ["C", "2i", 0.2146, 0.3762, 0.2089], ["C", "2i", 0.2185, 0.064, 0.153], ["C", "2i", 0.2563, 0.735, 0.5381], ["C", "2i", 0.3121, 0.5959, 0.1874], ["C", "2i", 0.3285, 0.0108, 0.3642], ["C", "2i", 0.363, 0.3287, 0.5252], ["C", "2i", 0.4308, 0.3198, 0.1773], ["C", "2i", 0.4122, 0.5973, 0.8503], ["C", "2i", 0.4769, 0.8747, 0.358], ["C", "2i", 0.4711, 0.4602, 0.8451], ["C", "2i", 0.4947, 0.8273, 0.8342], ["S", "2i", 0.0313, 0.9555, 0.2102], ["S", "2i", 0.227, 0.1352, 0.9868]], "relaxed_in": "r²SCAN+rVV10", "starting_structure": "a measured one from the Crystallography Open Database"}, "ground_state": {"method": "r²SCAN+rVV10", "program": "dft", "energy_above_hull_meV_per_atom": 161, "magnetic_order": "none"}, "notes_on_the_results": {"notes": ["Without the coupling, the valence edge at the zone-boundary point k = (0.5, 0.5, 0.5) has three levels within 287 meV. With it, the second pair of levels there lies 177 meV lower than the first, and the third 348 meV lower. That fits one threefold level which the crystal field has split, with a split-off energy of 166 meV, though the levels' orbitals weren't examined.", "Without the coupling, the conduction edge isn't a threefold level that lies clear of the other bands, so it gets no split-off energy.", "The remaining notes are on the crystal's structure and ground state.", "Its volume ends 7% smaller and its cell's c ends 6% shorter than in the measured structure from which it began. The calculation leaves out thermal and zero-point expansion.", "In our tests on crystals of molecules, so narrow a gap in r²SCAN+rVV10 was typically 40 to 50% narrower than HSE06's."]}, "run_times": {"this_property": ["r²SCAN single point, 2 runs (67 atoms): 7 s (18 k-points) and 23 s (72 k-points) on 16 vCPUs (AMD EPYC).", "r²SCAN single point with band energies, 2 runs (67 atoms, 18 k-points): 15 s (bands at 47 k-points) and 25 s (bands at 76 k-points) on 16 vCPUs (AMD EPYC).", "r²SCAN+SOC single point with band energies (67 atoms, 18 k-points, with a search for the band edges over many further k-points): 32 s on 16 vCPUs (AMD EPYC).", "Together these used 27 vCPU-minutes."]}}